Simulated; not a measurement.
{"formula": "Ba2CdWO6", "space_group": "C2/m", "property": "effective masses", "method": {"name": "r²SCAN without spin–orbit coupling or phonons, as the bare bands' conductivity masses, averaged over each edge's carriers at 300 K", "program": "The DFT code and BoltzTraP2 26.3.1", "known_error": "In our tests against HSE06 with spin–orbit coupling, r²SCAN's mean masses were 8% off for the electrons of 12 semiconductors and 13% off for the holes of nine, which were mostly too light."}, "notes": ["A carrier's mass is the harmonic mean over directions.", "The distance to the next band is the least at one k-point, among the states within 0.1 eV of the edge.", "Spin–orbit coupling on its heavy atoms can change the masses markedly.", "Coordinates of k are in the reciprocal axes of the conventional cell.", "The remaining notes are on the crystal's structure and ground state.", "In a wide-gap oxide of Ti, V, Nb, Ta, Mo or W, the gap in r²SCAN is typically 0 to 15% below the measured edge of absorption, by our tests.", "With spin–orbit coupling a gap in r²SCAN is usually too narrow, so it needn't be nearer the real one than the gap without."], "values": {"electron_mass_mₑ": 2.0, "electron_masses_by_direction_mₑ": {"along b": 1.9, "at 9° from c": 2.0, "at 9° from the normal to the bc plane": 2.2}, "electron_density_of_states_mass_mₑ": 3.3, "effective_density_of_conduction_states_at_300_K_per_cm3": 1.5e+20, "conduction_bottom_at": "zone-boundary point k = (1, 0, 0)", "distance_to_the_next_conduction_band_eV": 0.43, "hole_mass_mₑ": 0.94, "hole_masses_by_direction_mₑ": {"along b": 0.88, "at 9° from the normal to the bc plane": 0.95, "at 9° from c": 0.99}, "hole_density_of_states_mass_mₑ": 7.5, "effective_density_of_valence_states_at_300_K_per_cm3": 5.2e+20, "valence_top_at": "near k = (0.56, 0, −0.47)", "distance_to_the_next_valence_band_eV": 0.0}, "structure": {"cell": {"a": 10.231, "b": 5.904, "c": 5.933, "beta": 125.37}, "sites": [["Ba", "4i", 0.25, 0, 0.7492], ["Cd", "2a", 0, 0, 0], ["W", "2d", 0, 0.5, 0.5], ["O", "4i", 0.2711, 0, 0.2352], ["O", "8j", 0.0184, 0.2701, 0.2903]], "relaxed_in": "r²SCAN", "starting_structure": "a calculated one, made by putting other elements into a structure from the Materials Project or the Crystallography Open Database and relaxing it with the learned potential PET-OMat"}, "ground_state": {"method": "r²SCAN", "program": "dft", "energy_above_hull_meV_per_atom": 0, "magnetic_order": "none"}, "notes_on_the_results": {"notes": ["The valence band comes within 0.02 eV of its top at a point near k = (0.67, 0, −0.48) too."]}, "run_times": {"this_property": ["r²SCAN single point with band energies, 2 runs (10 atoms, 4×4×4 k-mesh): 7 s (bands at 1 k-point) and 17 s (bands at 100 k-points) on 4 vCPUs (Intel Xeon).", "r²SCAN single point with band energies, 4 runs (10 atoms, 4×4×4 k-mesh): from 8 s (bands at 320 k-points) to 10 s (bands at 286 k-points) on 16 vCPUs (AMD EPYC), summing to 36 s.", "BoltzTraP2, band interpolation and Boltzmann transport (10 atoms, 7 bands, 617 irreducible k-points): 9 s on 4 vCPUs (AMD EPYC).", "Together these used 12 vCPU-minutes."]}}